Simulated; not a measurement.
{"material": "amorphous SiO₂/largely crystalline HfO₂ with an oxide layer of 75% Tc and 25% Ba", "family": "dipole layers between amorphous silica and largely crystalline hafnia", "design": {"dopant": "Tc", "codopant": "Ba", "share": 25}, "added_cations_1e14_per_cm2": {"Ba": 1.81, "Tc": 5.44}, "method": "Learned potentials made this structure. NEP89 quenched the two films, and PET-MAD relaxed them, and then, with every mass set to 25 u, melted the middle of the stack at 5000 K, held it at 3200 K for 4.5 ps, cooled it to 1400 K in 9 ps and then to 100 K, and relaxed it. r²SCAN at 500 eV (PAW, Γ point, dipole correction) then relaxed it for up to 12 steps, towards 0.12 eV/Å. Atoms tagged 0 stayed where the potentials put them, and those tagged 2 moved as one body. The undoped stacks' and crystalline oxides' values were calculated beforehand in the DFT code, with the same PAW files. A threshold shift is the vacuum step of a blank, which is the same stack with a layer of HfO₂, less this stack's. In trials with Tc alone, no chain of bonds joined the silica to the hafnia in 8 of 11 cells. The shift of such a cell is that of two separate faces with the oxide between them, and not of a bonded gate stack.", "check_against_measurements": "This method missed its check: for six elements, differences between mean shifts were 0.32 V off, where 0.25 was allowed and predicting no change gives 0.44. That supports a large change's direction, and not its size. The other quantities are unchecked. No measured shift was compared for Ba. No measured shift was compared for Tc.", "limits": "There is no silicon channel, gate metal or fixed charge, and the layer was put at the interface by hand. The potentials have no explicit long-range electrostatics. PET-MAD's energies favour large dipoles more than r²SCAN's do, so it probably exaggerates differences between layers. The slab's free faces can set its gap. The melt's height is fixed by an assumed volume for each oxide, which the added thickness mostly repeats.", "note": "This is one small glass. Its step scatters from glass to glass by 0.6 to 1.2 V, depending on the layer, so only the mean of many is a prediction. A state's shares are as the DFT code divides it among the atoms, and another division would give other shares.", "zero_of_the_shifts": "The blank only adds HfO₂ to HfO₂, which should shift nothing, yet its vacuum step lies 0.26 ± 0.05 V from that of the stack with no layer, for an unknown cause. So the zero of these shifts is unsure by about that much, and those from the blank were mostly more negative than the measured ones.", "r2SCAN": {"vacuum_step_hafnia_less_silica_eV": -1.332, "slab_gap_eV": 1.404, "highest_filled_state_shares": {"O": 0.94, "Si": 0.0, "Hf": 0.03, "Tc": 0.01, "Ba": 0.01}, "lowest_empty_state_shares": {"O": 0.46, "Si": 0.0, "Hf": 0.03, "Tc": 0.51, "Ba": 0.01}, "threshold_shift_V": -0.161, "largest_force_left_eV_per_angstrom": 0.885, "dopants": {"Ba": {"effective_coordination_number": 6.41, "oxygen_bond_angstrom": 2.737, "share_of_its_oxygens_on_Si": 0.0, "share_of_its_oxygens_on_Hf": 0.4}, "Tc": {"effective_coordination_number": 3.99, "oxygen_bond_angstrom": 1.726, "share_of_its_oxygens_on_Si": 0.0, "share_of_its_oxygens_on_Hf": 0.42}}, "Si_O_Si_bridges": 48, "oxygens_on_one_Si": 0, "O_O_bonds": 0}, "HSE06_on_that_structure": {"vacuum_step_hafnia_less_silica_eV": -1.39, "slab_gap_eV": 2.381}, "structure_from_the_learned_potentials": {"cell_angstrom": [10.5, 10.5, 32.0], "elements": "O Si Si O O Si Si O O Si O O Si O O O O O Si O O O O O O O O O Si O O Si O O O Si Si O O O Si O O O Si O O Si O O Si Si Si O Si O O O O Si O O Si Si Si O Si Si O O O O Hf Hf O Hf Hf O O O Hf Hf O O O O O O O O O O Hf O O O Hf Hf Hf O O O O O O Hf O Hf O O O O O O O O O Hf Hf Hf O O O Hf O O O Hf O O Hf Hf Hf O O Hf O O Hf O O Hf O Hf Tc O O O Tc O O Tc Ba O O O O Tc O O O O Tc O O O Ba O O O O O O Tc O", "tags": "1000101111101001001100001010101011101111000010000101110001101010001001101211121122121222121222211212211122211212112222212111111212112122221111221111111111111111111111111111111", "positions_angstrom": [[10.27, 0.074, 10.125], [2.773, 7.508, 6.237], [5.548, 6.995, 7.042], [3.584, 1.217, 7.982], [2.568, 1.4, 10.328], [3.217, 6.475, 8.748], [10.374, 5.019, 10.753], [2.785, 2.866, 12.446], [4.41, 10.087, 10.118], [4.606, 9.798, 11.73], [8.25, 2.534, 9.344], [2.497, 7.604, 7.837], [2.418, 1.358, 11.95], [8.548, 8.969, 6.08], [0.393, 4.509, 6.816], [10.295, 8.972, 12.263], [6.854, 7.806, 7.553], [10.115, 5.268, 9.179], [3.941, 1.046, 9.531], [4.454, 8.205, 12.1], [9.142, 8.653, 8.65], [6.147, 5.694, 6.28], [2.276, 0.732, 5.85], [8.913, 0.657, 7.617], [1.375, 4.481, 11.037], [10.33, 0.14, 5.472], [6.908, 3.305, 15.469], [8.212, 4.478, 7.523], [10.2, 0.0, 11.763], [4.796, 1.503, 5.7], [9.199, 4.029, 11.287], [2.027, 4.667, 6.77], [3.096, 6.827, 10.283], [8.728, 0.348, 12.292], [5.14, 2.074, 9.922], [0.05, 9.358, 9.07], [5.309, 3.683, 9.707], [3.481, 0.226, 12.482], [6.103, 10.258, 12.193], [1.928, 7.665, 12.386], [6.69, 4.342, 6.98], [7.545, 0.778, 5.356], [4.416, 7.71, 6.085], [2.776, 3.269, 6.36], [7.325, 0.608, 11.54], [5.593, 3.934, 8.123], [2.401, 5.958, 5.802], [9.656, 5.201, 7.632], [9.346, 6.672, 7.021], [7.235, 2.21, 11.737], [8.824, 0.057, 6.085], [2.893, 4.258, 11.605], [0.573, 7.792, 11.523], [0.842, 8.262, 9.979], [1.202, 10.078, 6.177], [2.55, 5.073, 8.258], [4.798, 6.534, 8.402], [10.221, 6.428, 11.531], [3.936, 4.233, 10.347], [6.364, 1.635, 6.113], [6.62, 4.308, 10.444], [6.475, 1.238, 7.695], [7.867, 3.305, 10.737], [3.366, 1.736, 6.467], [7.773, 1.135, 8.679], [0.888, 9.844, 7.768], [3.317, 7.058, 11.858], [8.456, 7.984, 7.345], [6.737, 3.186, 5.868], [3.429, 5.55, 12.48], [7.413, 0.193, 9.953], [1.851, 8.677, 5.584], [4.466, 3.71, 22.425], [4.634, 2.17, 26.218], [9.56, 2.116, 22.753], [8.247, 3.831, 22.468], [1.14, 1.658, 22.836], [2.883, 1.021, 26.642], [1.05, 9.062, 20.43], [5.33, 9.407, 18.25], [2.881, 10.087, 25.115], [6.386, 10.085, 25.113], [5.304, 3.451, 13.248], [4.634, 3.422, 24.636], [9.893, 4.871, 23.087], [6.386, 8.713, 26.583], [9.884, 8.712, 26.594], [8.145, 8.674, 24.631], [0.141, 2.777, 18.947], [2.882, 6.274, 26.643], [2.52, 7.253, 22.199], [4.634, 0.698, 24.827], [9.881, 4.832, 25.119], [8.133, 5.95, 24.823], [6.385, 1.02, 26.641], [2.646, 10.165, 22.949], [1.159, 5.621, 22.284], [4.633, 7.42, 26.215], [7.386, 6.031, 19.259], [1.126, 8.674, 24.631], [8.136, 3.424, 24.634], [1.213, 5.151, 20.195], [5.828, 7.116, 20.149], [5.029, 2.158, 21.235], [1.133, 0.701, 24.826], [2.88, 4.833, 25.121], [4.632, 5.947, 24.828], [1.175, 8.793, 22.358], [4.772, 9.216, 21.221], [6.385, 3.462, 26.589], [3.148, 2.085, 22.863], [8.136, 0.701, 24.823], [4.344, 5.256, 21.164], [10.193, 10.219, 22.922], [1.132, 3.423, 24.639], [2.879, 8.713, 26.583], [6.383, 6.272, 26.642], [8.136, 2.168, 26.217], [6.383, 4.834, 25.118], [8.36, 0.579, 21.934], [4.635, 8.672, 24.631], [3.227, 7.632, 18.65], [6.358, 4.268, 23.035], [8.168, 7.258, 22.662], [2.806, 4.803, 23.11], [6.451, 5.907, 17.578], [7.914, 8.885, 21.582], [8.135, 7.42, 26.214], [9.318, 5.412, 18.633], [9.879, 3.46, 26.593], [6.631, 9.002, 19.96], [4.588, 0.483, 22.266], [1.13, 7.421, 26.216], [10.328, 7.277, 22.494], [9.88, 6.268, 26.644], [9.884, 10.082, 25.117], [9.883, 1.017, 26.644], [1.131, 5.949, 24.828], [4.63, 7.142, 21.811], [6.432, 0.249, 23.004], [9.297, 0.301, 20.222], [0.514, 0.102, 19.434], [2.883, 3.463, 26.594], [1.133, 2.167, 26.221], [9.329, 10.478, 16.06], [6.468, 4.038, 19.609], [0.467, 7.601, 17.839], [4.316, 4.318, 15.719], [5.714, 4.22, 14.693], [9.544, 1.318, 15.078], [7.869, 7.954, 18.816], [1.319, 3.334, 20.024], [4.138, 5.041, 18.221], [7.74, 2.447, 21.16], [10.424, 0.066, 17.454], [6.219, 7.089, 22.952], [8.113, 5.688, 21.361], [6.567, 2.253, 19.455], [3.515, 8.908, 16.24], [1.054, 3.498, 21.843], [0.898, 0.937, 12.342], [6.697, 0.491, 20.24], [10.469, 6.036, 17.449], [5.207, 1.932, 18.496], [9.635, 9.046, 15.191], [1.343, 1.384, 20.772], [7.21, 7.623, 15.911], [2.89, 3.077, 19.455], [2.589, 10.376, 18.447], [6.312, 5.821, 14.339], [9.625, 6.138, 15.97], [1.344, 5.029, 17.311], [7.692, 10.321, 16.534], [3.639, 9.109, 17.907], [7.849, 2.086, 18.39]]}, "structure_after_r2SCAN": {"cell_angstrom": [10.5, 10.5, 32.0], "elements": "O Si Si O O Si Si O O Si O O Si O O O O O Si O O O O O O O O O Si O O Si O O O Si Si O O O Si O O O Si O O Si O O Si Si Si O Si O O O O Si O O Si Si Si O Si Si O O O O Hf Hf O Hf Hf O O O Hf Hf O O O O O O O O O O Hf O O O Hf Hf Hf O O O O O O Hf O Hf O O O O O O O O O Hf Hf Hf O O O Hf O O O Hf O O Hf Hf Hf O O Hf O O Hf O O Hf O Hf Tc O O O Tc O O Tc Ba O O O O Tc O O O O Tc O O O Ba O O O O O O Tc O", "tags": "1000101111101001001100001010101011101111000010000101110001101010001001101211121122121222121222211212211122211212112222212111111212112122221111221111111111111111111111111111111", "positions_angstrom": [[10.269, 0.078, 10.126], [2.773, 7.508, 6.237], [5.548, 6.995, 7.042], [3.584, 1.217, 7.982], [2.571, 1.424, 10.324], [3.217, 6.475, 8.748], [10.37, 5.021, 10.755], [2.867, 2.874, 12.444], [4.405, 10.097, 10.102], [4.598, 9.804, 11.708], [8.245, 2.528, 9.358], [2.497, 7.604, 7.837], [2.43, 1.378, 11.943], [8.548, 8.969, 6.08], [0.393, 4.509, 6.816], [10.302, 8.996, 12.275], [6.854, 7.806, 7.553], [10.115, 5.268, 9.179], [3.94, 1.058, 9.526], [4.441, 8.218, 12.058], [9.142, 8.653, 8.65], [6.147, 5.694, 6.28], [2.276, 0.732, 5.85], [8.913, 0.657, 7.617], [1.362, 4.456, 11.045], [10.33, 0.14, 5.472], [7.756, 5.059, 15.66], [8.212, 4.478, 7.523], [10.204, 0.023, 11.763], [4.796, 1.503, 5.7], [9.195, 4.035, 11.29], [2.027, 4.667, 6.77], [3.07, 6.822, 10.28], [8.721, 0.36, 12.292], [5.14, 2.082, 9.926], [0.05, 9.358, 9.07], [5.309, 3.69, 9.704], [3.476, 0.23, 12.469], [6.085, 10.296, 12.181], [1.926, 7.682, 12.39], [6.69, 4.342, 6.98], [7.545, 0.778, 5.356], [4.416, 7.71, 6.085], [2.776, 3.269, 6.36], [7.32, 0.619, 11.524], [5.593, 3.934, 8.123], [2.401, 5.958, 5.802], [9.656, 5.201, 7.632], [9.346, 6.672, 7.021], [7.22, 2.217, 11.74], [8.824, 0.057, 6.085], [2.888, 4.272, 11.595], [0.57, 7.807, 11.528], [0.842, 8.273, 9.988], [1.202, 10.078, 6.177], [2.55, 5.073, 8.258], [4.798, 6.534, 8.402], [10.231, 6.433, 11.533], [3.939, 4.25, 10.342], [6.364, 1.635, 6.113], [6.622, 4.312, 10.43], [6.475, 1.238, 7.695], [7.861, 3.317, 10.745], [3.366, 1.736, 6.467], [7.773, 1.135, 8.679], [0.888, 9.844, 7.768], [3.306, 7.067, 11.85], [8.456, 7.984, 7.345], [6.737, 3.186, 5.868], [3.409, 5.561, 12.473], [7.417, 0.189, 9.95], [1.851, 8.677, 5.584], [4.955, 5.103, 22.254], [5.124, 3.564, 26.022], [10.051, 3.504, 22.52], [8.734, 5.209, 22.26], [1.613, 3.044, 22.567], [3.373, 2.416, 26.446], [1.658, 10.536, 20.315], [5.77, 10.799, 18.071], [3.371, 11.482, 24.919], [6.877, 11.48, 24.917], [6.194, 4.712, 13.413], [5.124, 4.817, 24.441], [10.374, 6.253, 22.892], [6.876, 10.108, 26.387], [10.374, 10.106, 26.399], [8.635, 10.069, 24.436], [0.044, 4.636, 19.036], [3.372, 7.668, 26.448], [3.017, 8.62, 22.042], [5.124, 2.093, 24.632], [10.372, 6.227, 24.923], [8.624, 7.345, 24.628], [6.875, 2.415, 26.446], [3.138, 11.558, 22.762], [1.654, 6.985, 22.128], [5.124, 8.815, 26.019], [7.872, 7.474, 19.067], [1.616, 10.069, 24.436], [8.626, 4.819, 24.439], [1.701, 6.587, 20.022], [6.337, 8.504, 19.98], [5.507, 3.578, 21.044], [1.623, 2.096, 24.63], [3.371, 6.228, 24.926], [5.123, 7.342, 24.633], [1.681, 10.159, 22.203], [5.251, 10.584, 21.06], [6.876, 4.857, 26.394], [3.621, 3.46, 22.619], [8.626, 2.096, 24.627], [4.834, 6.63, 20.967], [10.689, 11.621, 22.726], [1.623, 4.818, 24.443], [3.37, 10.108, 26.387], [6.874, 7.667, 26.446], [8.626, 3.563, 26.021], [6.874, 6.229, 24.923], [8.841, 1.942, 21.733], [5.125, 10.067, 24.436], [3.716, 9.056, 18.786], [6.854, 5.653, 22.833], [8.657, 8.623, 22.476], [3.315, 6.192, 22.933], [6.913, 7.346, 17.426], [8.371, 10.249, 21.411], [8.626, 8.815, 26.019], [9.962, 7.248, 18.517], [10.37, 4.855, 26.397], [7.101, 10.411, 19.791], [5.075, 1.872, 22.069], [1.62, 8.816, 26.02], [10.811, 8.659, 22.306], [10.371, 7.663, 26.448], [10.374, 11.477, 24.921], [10.374, 2.412, 26.448], [1.622, 7.344, 24.632], [5.116, 8.527, 21.641], [6.914, 1.635, 22.808], [9.741, 1.552, 20.016], [0.909, 1.355, 19.128], [3.374, 4.858, 26.398], [1.623, 3.562, 26.025], [9.683, 12.249, 15.837], [6.998, 5.456, 19.405], [0.702, 9.814, 17.927], [4.988, 5.482, 15.8], [6.41, 5.634, 14.814], [9.758, 3.065, 14.805], [8.306, 9.423, 18.581], [1.533, 4.799, 19.743], [4.625, 6.387, 18.181], [8.203, 3.807, 20.973], [10.777, 1.989, 17.22], [6.704, 8.448, 22.774], [8.61, 7.066, 21.157], [6.989, 3.664, 19.298], [3.955, 9.923, 16.196], [1.589, 4.901, 21.622], [0.899, 0.982, 12.324], [7.123, 1.881, 20.079], [10.932, 8.186, 17.41], [5.57, 3.414, 18.409], [10.137, 10.842, 15.005], [1.64, 2.879, 20.388], [7.517, 9.25, 15.826], [2.762, 4.502, 18.62], [3.028, 11.711, 18.153], [6.65, 7.304, 14.374], [10.079, 8.219, 15.948], [1.921, 7.426, 17.153], [8.069, 11.935, 16.331], [4.087, 10.397, 17.807], [8.227, 3.401, 18.21]]}, "run_times": ["melt and quench of 2 cells with the learned potential PET-MAD, 64 runs (175 atoms): 2,248 to 10,662 s each on 4 vCPUs (AMD EPYC, Intel Xeon).", "r²SCAN relaxation, 127 runs (175 atoms): 218 to 2,602 s each on 16 vCPUs (AMD EPYC, Intel Xeon).", "HSE06 single point, 2 runs (175 atoms): 895 to 1,028 s each on 16 vCPUs (AMD EPYC)."]}